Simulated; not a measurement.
{"formula": "Ca4Ni3C5", "space_group": "C2/m", "property": "surface energy and work function", "of": {"face": "(1 0 0)", "termination": "Ca, with C at 0.85 Å beneath it as cut"}, "method": {"name": "r²SCAN on a slab", "program": "dft", "known_error": "In our r²SCAN tests, work functions were 0.2 eV too low on average and up to 0.7 (37 faces of 16 crystals), and five elements' mean surface energies within 21% of measurement; compounds' are untested."}, "notes": ["The surface stress is rough: in our test on one face of a metal, it went from 0.8 to 1.9 N/m with the mesh and the thickness.", "The cut isn't flat, but goes round some atoms.", "The cut breaks 11.0 Ca–C (2.55 to 2.56 Å) bonds per nm², for the two new faces together.", "The slab is bare and stoichiometric. A learned potential (PET-OMat) chose its cut and starting positions, from which r²SCAN relaxed it. A reconstruction may have been missed, and no other thickness was tried."], "structure": {"cell": {"a": 11.049, "b": 3.744, "c": 9.743, "beta": 112.56}, "sites": [["Ca", "4i", 0.1001, 0, 0.3983], ["Ca", "4i", 0.2555, 0, 0.8368], ["Ni", "2a", 0, 0, 0], ["Ni", "4i", 0.4589, 0, 0.163], ["C", "2b", 0, 0.5, 0], ["C", "4i", 0.3277, 0, 0.3888], ["C", "4i", 0.3983, 0, 0.3095]], "relaxed_in": "r²SCAN", "starting_structure": "a calculated one from the Materials Project", "slab": {"atoms": 36, "thickness_A": 15.3, "surface_cell": {"a": 3.74, "b": 9.74, "gamma": 90.0}}}, "values": {"surface_energy_J_per_m2": 1.06, "work_function_eV": 2.57, "tensile_surface_stress_averaged_over_directions_N_per_m": 1.2, "outer_atoms_move_out_from_slab_middle_A": {"Ca": -0.33}}, "ground_state": {"method": "r²SCAN", "program": "dft", "energy_above_hull_meV_per_atom": 0, "magnetic_order": "none"}, "run_times": {"this_property": ["The learned potential PET-OMat, first guess at the structure, which DFT may not use (12 atoms): 9 s on 4 vCPUs (Intel Xeon).", "The learned potential PET-OMat, screening and relaxations of candidate slabs, 3 runs (at most 112 atoms): from 77 s (1 face) to 8.7 min (13 faces) on 16 vCPUs, summing to 11 min.", "r²SCAN relaxation in a fixed cell, 3 runs (cell with vacuum, 6 steps): from 34 s (24 atoms, 100 k-points) to 2.1 min (72 atoms, 16 k-points) on 16 vCPUs (AMD EPYC), summing to 3.7 min.", "r²SCAN single point, 6 runs: from 37 s (12 atoms, 1,170 k-points) to 1.9 min (72 atoms, 30 k-points, cell with vacuum) on 16 vCPUs (AMD EPYC), summing to 6.1 min.", "Together these used 5.6 vCPU-hours.", "These runs were for 3 cuts of its faces together."]}}